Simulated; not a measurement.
{"formula": "RbSb(PO4)2", "space_group": "P-3", "property": "spin–orbit splittings at the band edges", "method": {"name": "r²SCAN with spin–orbit coupling", "program": "dft", "known_error": "In our tests on 11 semiconductors with no atom heavier than tellurium, r²SCAN's split-off energies were typically 5% under the measured ones (in Carrier and Wei, arXiv:cond-mat/0403409), while its gaps are usually too narrow, and its spin splittings have had only one test against measurement (Sakano et al., arXiv:1205.3005)."}, "notes": ["The bands, and so the gap, were made self-consistent with spin–orbit coupling, with no atom moved.", "The crystal has an inversion, which with time reversal keeps every level twofold, so no band's spins are split.", "The remaining notes are on the crystal's structure and ground state.", "The gap in r²SCAN is typically 20 to 30% too narrow, by our tests."], "values": {"r²SCAN_gap_without_the_coupling_eV": 4.09, "r²SCAN_gap_with_the_coupling_eV": 4.09, "valence_top_at": "A", "conduction_bottom_at": "Γ", "valence_spin_splitting_meV": 0, "valence_spin_splitting_coefficient_α_eV_Å": 0, "conduction_spin_splitting_meV": 0, "conduction_spin_splitting_coefficient_α_eV_Å": 0}, "structure": {"cell": {"a": 4.818, "c": 8.828}, "sites": [["Rb", "1a", 0, 0, 0], ["Sb", "1b", 0, 0, 0.5], ["P", "2d", "1/3", "2/3", 0.3016], ["O", "2d", "1/3", "2/3", 0.1343], ["O", "6g", 0.0515, 0.3494, 0.3675]], "relaxed_in": "r²SCAN", "starting_structure": "a calculated one, made by putting other elements into a structure from the Materials Project or the Crystallography Open Database and relaxing it with the learned potential PET-OMat"}, "ground_state": {"method": "r²SCAN", "program": "dft", "energy_above_hull_meV_per_atom": 0, "magnetic_order": "none"}, "notes_on_the_results": {"notes": ["Without the coupling, neither edge is a threefold level that lies clear of the other bands, so no split-off energy is given."]}, "run_times": {"this_property": ["r²SCAN+SOC single point with band energies (12 atoms, 75 k-points, with a search for the band edges over many further k-points): 6 s on 16 vCPUs (AMD EPYC)."]}}